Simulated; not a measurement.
{"formula": "Rb2Pt3PuO12", "space_group": "R-3m", "property": "relaxed structure and formation energy", "method": {"name": "r²SCAN", "program": "dft", "known_error": "On compounds of Pa to Cm in our tests, with or without rVV10, it missed over 50 measured formation enthalpies by 0.07 to 0.08 eV per atom and 147 volumes by 2.2% on average."}, "notes": ["A learned potential took the relaxation's first steps, and DFT finished it. No distortion of lower symmetry was looked for, except any that an order of spins or orbitals brings, so the crystal may be unstable against one.", "The values with spin–orbit coupling rest on a further run, with no atom moved and the spins started along c. All the others leave it out. With Pa to Cm we haven't tested the coupling's effect on the formation energy against measurement, and it can differ much between functionals and between programs.", "The hull is built from a list of measured and predicted phases of these elements, in the same method. Most of those were relaxed by a learned potential and then loosely by DFT, which in a few left the potential's cell as it was.", "In our tests the cohesive energies of 22 transition metals missed by 0.4 eV per atom on average, and a compound carries its elements' errors in proportion.", "In our tests the cohesive energies of Th to Cm missed by up to 1 eV per atom.", "The density takes Pu's mass number as 244.", "A label such as O1 counts that element's sites, in the structure's order.", "The formation energy is relative to bcc Rb, fcc Pt, distorted δ-Pu (not its usual form, antiferromagnetic in r²SCAN, unlike the real metal) and O₂ molecules.", "Our list of phases has no other structure of this formula, so none was compared.", "A partly filled 5f shell has several states in r²SCAN, and a calculation can end in one that is up to 0.1 eV per atom above the lowest, with another gap and another ranking of the magnetic orders.", "The moments on plutonium are the spins alone, without the orbital moment, which opposes the spin and is usually as large or larger. The real moments on plutonium, and their order, may be quite different, or they may vanish.", "Plutonium has no stable isotope, so this crystal is radioactive.", "Without a U, r²SCAN can turn an insulating oxide or halide with moments into a metal.", "r²SCAN can give a metal moments that are too large, or that the real one lacks, and can choose the wrong order."], "caution": "Some of these results are doubtful; see the notes after them.", "values": {"formation_energy_eV_per_atom": -1.223, "energy_above_hull_meV_per_atom": 61, "cohesive_energy_eV_per_atom": 4.33, "band_gap_eV": 0.0, "states_at_fermi_level_per_eV_per_atom": 0.09, "unenhanced_sommerfeld_coefficient_mJ_per_K2_per_mol_of_atoms": 0.2, "density_g_per_cm3": 7.32, "volume_Å3_per_atom": 15.03, "magnetic_order": "ferromagnetic", "kind_of_order_is_decided_in_this_method": false, "net_moment_μB_per_formula_unit": 4.0, "formation_energy_with_spin_orbit_eV_per_atom": -1.28, "band_gap_with_spin_orbit_eV": 0.0, "states_at_fermi_level_with_spin_orbit_per_eV_per_atom": 0.19, "dimensions_of_bonding": 3, "is_polar": false, "nearest_neighbours_Å": {"Pt–O": 1.95, "Pu–O": 1.99, "Rb–O": 3.0}, "neighbours": {"Rb": "15 O (3 at 3.00, 3 at 3.19 and 9 at 3.60 Å) [3 more O at 3.88 Å]", "Pt": "6 O (4 at 1.95 and 2 at 1.98 Å) [PtO₆ octahedron, angles 83 to 97°]", "Pu": "6 O at 1.99 Å [PuO₆ octahedron]", "O1": "1 Pt at 1.98 Å, 1 Pu at 1.99 Å and 3 Rb (1 at 3.19 and 2 at 3.60 Å)", "O2": "2 Pt at 1.95 Å (132° apart) and 1 Rb at 3.00 Å"}, "shortest_distances_of_other_pairs_Å": {"Pt–Pt": 3.56, "Pt–Pu": 3.7}, "lowest_mixture_of_other_formulas": [{"formula": "Rb2Pt3O8", "space_group": "C2/m", "share_of_atoms": 0.361, "formation_energy_eV_per_atom": -0.892, "structure_is_from": "Alexandria"}, {"formula": "RbPuO4", "space_group": "P2_1/c", "share_of_atoms": 0.333, "formation_energy_eV_per_atom": -2.411, "structure_is_by_analogy": true}, {"formula": "PtO2", "space_group": "Pnnm", "share_of_atoms": 0.25, "formation_energy_eV_per_atom": -0.625, "structure_is_from": "the Materials Project"}, {"formula": "O2", "space_group": "C2/m", "share_of_atoms": 0.056, "formation_energy_eV_per_atom": -0.028, "structure_is_from": "the Materials Project"}], "energy_above_that_mixture_meV_per_atom": 61}, "structure": {"cell": {"a": 7.128, "c": 18.441}, "sites": [["Rb", "6c", 0, 0, 0.3807], ["Pt", "9d", 0.5, 0, 0.5], ["Pu", "3a", 0, 0, 0], ["O", "18h", 0.1325, 0.8675, 0.9381], ["O", "18h", 0.1364, 0.8636, 0.1911]], "relaxed_in": "r²SCAN", "before_relaxation": {"source": "a calculated one from the Alexandria database", "space_group": "R-3m", "cell": {"a": 7.223, "c": 18.689}, "sites": [["Rb", "6c", 0, 0, 0.379], ["Pt", "9d", 0.5, 0, 0.5], ["Pu", "3a", 0, 0, 0], ["O", "18h", 0.1315, 0.8685, 0.9381], ["O", "18h", 0.1349, 0.8651, 0.1921]]}}, "notes_on_the_results": {"notes": ["The states at the Fermi level are averaged over about 0.1 eV. Its bands overlap so little that this average may be what gives it most of them, so they and the Sommerfeld coefficient are only rough.", "Through its 6 O, Pt shares corners with 4 Pt (Pt–O–Pt 132°) and 2 Pu. Through its 6 O, Pu shares corners with 6 Pt. That count leaves out Rb.", "The magnetic order is undecided, since the lowest states are too close to rank with confidence.", "It has no gap, as the valence and conduction bands overlap, by at least 0.03 eV. r²SCAN puts the filled 5f levels of plutonium too high and the empty ones too low, which can close a gap, and then makes its magnetic order unreliable.", "With spin–orbit coupling any gap is at most 0.02 eV."]}, "run_times": {"relaxation_and_ground_state": ["The learned potential PET-OMat, first guess at the structure, which DFT may not use (18 atoms): 5 s on 4 vCPUs (AMD EPYC).", "r²SCAN single point, 5 runs (18 atoms): from 39 s (100 k-points, light settings) to 2.0 min (100 k-points, spin-polarised, light settings) on 4 vCPUs (Intel Xeon), summing to 6.8 min.", "r²SCAN single point, 23 runs (spin-polarised): from 24 s (18 atoms, 7×7×7 k-mesh) to 12 min (36 atoms, 64 k-points, light settings) on 16 vCPUs, summing to 77 min.", "r²SCAN relaxation, 5 runs (spin-polarised): from 48 s (18 atoms, 4×4×4 k-mesh, 4 steps) to 5.9 min (36 atoms, 72 k-points, 5 steps) on 16 vCPUs (Intel Xeon), summing to 18 min.", "r²SCAN single point with band energies, 4 runs (18 atoms, 8×8×8 k-mesh, spin-polarised): from 76 s (bands at 22 k-points) to 2.7 min (bands at 14 k-points) on 16 vCPUs (Intel Xeon), summing to 7.2 min.", "r²SCAN single point with density of states (18 atoms, 4×4×4 k-mesh, 8×8×8 k-mesh for the density of states, spin-polarised): 2.0 min on 16 vCPUs (Intel Xeon).", "r²SCAN+SOC single point with density of states (18 atoms, 4×4×4 k-mesh, 8×8×8 k-mesh for the density of states): 6.1 min on 16 vCPUs (Intel Xeon).", "r²SCAN+SOC single point with band energies (18 atoms, 4×4×4 k-mesh, bands at 15 k-points): 7.7 min on 16 vCPUs (Intel Xeon).", "Together these used 32 vCPU-hours."]}}